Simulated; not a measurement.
{"material": "amorphous SiO₂/largely crystalline HfO₂ with an oxide layer of Ge", "family": "dipole layers between amorphous silica and largely crystalline hafnia", "design": {"dopant": "Ge", "codopant": null, "share": 50}, "added_cations_1e14_per_cm2": {"Ge": 7.26}, "method": "Learned potentials made this structure. NEP89 quenched the two films, and PET-MAD relaxed them, and then, with every mass set to 25 u, melted the middle of the stack at 5000 K, held it at 3200 K for 4.5 ps, cooled it to 1400 K in 9 ps and then to 100 K, and relaxed it. r²SCAN at 500 eV (PAW, Γ point, dipole correction) then relaxed it for up to 12 steps, towards 0.12 eV/Å. Atoms tagged 0 stayed where the potentials put them, and those tagged 2 moved as one body. The undoped stacks' and crystalline oxides' values were calculated beforehand in the DFT code, with the same PAW files. A threshold shift is the vacuum step of a blank, which is the same stack with a layer of HfO₂, less this stack's.", "check_against_measurements": "This method missed its check: for six elements, differences between mean shifts were 0.32 V off, where 0.25 was allowed and predicting no change gives 0.44. That supports a large change's direction, and not its size. The other quantities are unchecked. No measured shift was compared for Ge.", "limits": "There is no silicon channel, gate metal or fixed charge, and the layer was put at the interface by hand. The potentials have no explicit long-range electrostatics. PET-MAD's energies favour large dipoles more than r²SCAN's do, so it probably exaggerates differences between layers. The slab's free faces can set its gap. The melt's height is fixed by an assumed volume for each oxide, which the added thickness mostly repeats.", "note": "This is one small glass. Its step scatters from glass to glass by 0.6 to 1.2 V, depending on the layer, so only the mean of many is a prediction. A state's shares are as the DFT code divides it among the atoms, and another division would give other shares.", "zero_of_the_shifts": "The blank only adds HfO₂ to HfO₂, which should shift nothing, yet its vacuum step lies 0.26 ± 0.05 V from that of the stack with no layer, for an unknown cause. So the zero of these shifts is unsure by about that much, and those from the blank were mostly more negative than the measured ones.", "threshold_shift_of_all_cells_V": {"mean": 0.011, "standard_error": 0.078, "cells": 122, "mean_from_the_stack_with_no_layer": 0.277}, "r2SCAN": {"vacuum_step_hafnia_less_silica_eV": -4.184, "slab_gap_eV": 0.427, "highest_filled_state_shares": {"O": 0.93, "Si": 0.07, "Hf": 0.0, "Ge": 0.0}, "lowest_empty_state_shares": {"O": 0.47, "Si": 0.0, "Hf": 0.43, "Ge": 0.09}, "threshold_shift_V": 2.665, "largest_force_left_eV_per_angstrom": 0.086, "dopants": {"Ge": {"effective_coordination_number": 4.13, "oxygen_bond_angstrom": 1.77, "share_of_its_oxygens_on_Si": 0.25, "share_of_its_oxygens_on_Hf": 0.72}}, "Si_O_Si_bridges": 42, "oxygens_on_one_Si": 12, "O_O_bonds": 0}, "structure_from_the_learned_potentials": {"cell_angstrom": [10.5, 10.5, 29.0], "elements": "O Si O Si O O O Si O O Si Si O O Si Si O Si O Si O O O O O O Si O O Si Si O Si O O O O O O O O O Si O Si Si Si Si O O O O O O O O Si Si O O O O Si Si O O Si O O O O Si O O Hf O Hf O O O O O O O Hf Hf O Hf O O O O O O O O O O O Hf O Hf O O O Hf Hf O Hf O Hf O O O O Hf O O O O O Hf Hf Hf O Hf O Hf O O O O O Hf Hf O Hf Hf Hf O Hf O Hf O O O O O Ge Ge O O O O O O O O Ge O O O Ge Ge Ge Ge O Ge", "tags": "100110101110011100010110001110011100100000011001011110001000101100111110121121111111111222122111222222212111222122212121222111112221211222211122111111111111111111111111", "positions_angstrom": [[7.095, 2.674, 17.926], [8.084, 5.656, 6.492], [2.458, 1.23, 7.689], [8.828, 0.189, 11.384], [4.153, 6.157, 9.807], [4.621, 7.228, 5.398], [2.535, 3.479, 9.615], [8.967, 0.831, 7.077], [4.196, 7.206, 12.132], [6.049, 8.092, 10.339], [2.82, 3.552, 11.155], [7.81, 8.662, 6.694], [7.625, 8.585, 8.327], [8.344, 6.244, 10.736], [3.214, 6.437, 11.092], [6.7, 9.275, 9.445], [8.011, 5.58, 8.121], [2.859, 3.557, 5.66], [8.404, 7.239, 6.166], [8.363, 5.831, 12.339], [5.014, 1.647, 7.135], [6.631, 3.48, 15.054], [9.007, 1.816, 11.425], [6.356, 9.006, 6.062], [0.539, 3.223, 7.857], [4.599, 8.04, 7.861], [5.798, 2.501, 11.21], [9.284, 4.059, 9.84], [9.192, 4.411, 12.394], [5.016, 5.669, 5.812], [3.93, 6.607, 8.287], [4.625, 9.721, 11.671], [1.243, 7.414, 9.116], [2.736, 5.053, 11.726], [9.648, 1.973, 6.128], [4.716, 5.544, 7.39], [1.436, 1.182, 9.758], [10.43, 6.488, 8.845], [6.643, 5.344, 5.728], [5.637, 10.237, 8.651], [2.336, 6.854, 8.045], [2.965, 3.714, 7.271], [6.07, 1.26, 8.282], [7.054, 3.502, 11.299], [5.362, 8.276, 11.786], [10.417, 3.417, 6.338], [4.815, 8.59, 6.332], [6.754, 5.109, 14.752], [9.85, 0.458, 8.371], [7.558, 10.239, 10.462], [5.416, 5.793, 15.382], [1.732, 2.746, 12.083], [1.886, 7.233, 10.619], [3.967, 4.629, 5.065], [7.546, 1.38, 7.635], [0.984, 8.976, 8.937], [2.174, 2.128, 13.47], [3.644, 0.997, 6.547], [3.87, 9.921, 6.116], [9.304, 4.615, 6.108], [4.325, 3.062, 11.524], [1.226, 3.705, 5.356], [9.068, 5.636, 9.368], [8.688, 3.382, 11.201], [8.76, 9.914, 6.289], [3.258, 1.998, 5.3], [0.475, 10.465, 9.435], [6.469, 8.345, 12.963], [5.833, 2.055, 9.663], [9.044, 7.148, 13.04], [6.962, 5.507, 13.169], [2.073, 2.758, 8.223], [3.08, 2.634, 18.322], [3.254, 9.201, 22.114], [1.594, 3.896, 18.15], [8.587, 7.976, 20.359], [1.502, 8.087, 22.399], [4.891, 2.327, 20.259], [1.487, 7.841, 20.264], [8.123, 5.607, 15.459], [0.882, 3.487, 16.118], [5.948, 0.883, 15.91], [8.15, 8.597, 15.264], [2.727, 5.118, 16.742], [6.656, 1.429, 19.62], [1.916, 9.498, 18.184], [2.769, 0.115, 19.523], [10.253, 0.174, 23.502], [8.501, 4.271, 23.928], [5.0, 4.271, 23.935], [5.094, 7.85, 20.317], [8.504, 1.465, 23.877], [1.504, 9.525, 23.926], [5.398, 8.426, 16.757], [2.963, 3.232, 14.379], [0.073, 10.054, 19.09], [10.252, 9.201, 22.112], [8.501, 9.523, 23.928], [5.002, 6.714, 23.878], [3.254, 5.421, 23.504], [10.249, 1.424, 21.917], [3.254, 0.17, 23.504], [1.499, 6.715, 23.871], [8.504, 2.681, 20.153], [1.498, 1.467, 23.874], [10.488, 6.437, 19.819], [3.374, 6.815, 19.793], [10.21, 4.911, 18.367], [6.752, 0.172, 23.504], [3.255, 3.951, 22.113], [8.501, 2.836, 22.402], [7.611, 8.385, 18.13], [6.748, 3.952, 22.114], [3.254, 1.424, 21.922], [5.003, 9.522, 23.931], [0.079, 1.568, 16.121], [6.747, 6.675, 21.922], [2.817, 7.841, 15.547], [6.75, 9.203, 22.112], [1.863, 5.36, 19.56], [10.252, 6.673, 21.918], [8.501, 8.086, 22.402], [6.751, 5.42, 23.506], [2.519, 9.917, 14.881], [0.957, 10.266, 16.494], [4.302, 6.791, 16.683], [10.045, 7.71, 18.295], [8.656, 7.174, 16.523], [1.505, 4.273, 23.928], [3.254, 6.674, 21.92], [5.006, 1.465, 23.88], [0.019, 7.041, 15.897], [8.504, 6.712, 23.872], [8.387, 4.266, 18.649], [6.809, 6.93, 19.535], [10.253, 3.949, 22.113], [5.002, 8.084, 22.403], [1.504, 2.835, 22.4], [10.253, 5.421, 23.501], [8.374, 5.493, 20.158], [10.138, 1.38, 19.844], [8.326, 0.199, 19.61], [5.001, 2.834, 22.404], [6.751, 1.426, 21.92], [10.166, 10.042, 10.811], [5.993, 1.424, 12.48], [5.672, 0.202, 18.517], [1.608, 5.697, 14.109], [8.997, 9.085, 19.033], [3.194, 1.765, 19.874], [1.484, 2.494, 20.274], [4.865, 6.068, 18.581], [3.385, 10.309, 16.816], [1.081, 1.323, 14.377], [3.142, 0.839, 13.281], [8.679, 1.677, 15.861], [2.954, 7.818, 18.125], [1.229, 8.779, 13.854], [5.162, 10.134, 16.903], [7.422, 5.826, 17.89], [8.619, 10.122, 12.91], [0.03, 2.258, 18.091], [1.275, 7.298, 14.764], [8.117, 8.572, 13.528], [2.084, 4.469, 15.227], [7.039, 2.207, 16.15], [4.547, 9.783, 14.469], [4.832, 0.251, 13.037]]}, "structure_after_r2SCAN": {"cell_angstrom": [10.5, 10.5, 29.0], "elements": "O Si O Si O O O Si O O Si Si O O Si Si O Si O Si O O O O O O Si O O Si Si O Si O O O O O O O O O Si O Si Si Si Si O O O O O O O O Si Si O O O O Si Si O O Si O O O O Si O O Hf O Hf O O O O O O O Hf Hf O Hf O O O O O O O O O O O Hf O Hf O O O Hf Hf O Hf O Hf O O O O Hf O O O O O Hf Hf Hf O Hf O Hf O O O O O Hf Hf O Hf Hf Hf O Hf O Hf O O O O O Ge Ge O O O O O O O O Ge O O O Ge Ge Ge Ge O Ge", "tags": "100110101110011100010110001110011100100000011001011110001000101100111110121121111111111222122111222222212111222122212121222111112221211222211122111111111111111111111111", "positions_angstrom": [[7.136, 3.256, 17.905], [8.084, 5.656, 6.492], [2.458, 1.23, 7.689], [8.866, 0.315, 11.316], [4.188, 6.224, 9.824], [4.621, 7.228, 5.398], [2.522, 3.599, 9.581], [8.967, 0.831, 7.077], [4.157, 7.355, 12.141], [6.038, 8.233, 10.416], [2.852, 3.657, 11.097], [7.81, 8.662, 6.694], [7.625, 8.585, 8.327], [8.357, 6.363, 10.703], [3.235, 6.518, 11.09], [6.733, 9.323, 9.438], [8.011, 5.58, 8.121], [2.859, 3.557, 5.66], [8.404, 7.239, 6.166], [8.398, 6.013, 12.301], [5.014, 1.647, 7.135], [6.58, 3.922, 15.087], [8.986, 1.942, 11.42], [6.356, 9.006, 6.062], [0.539, 3.223, 7.857], [4.599, 8.04, 7.861], [5.832, 2.6, 11.174], [9.302, 4.148, 9.877], [9.162, 4.56, 12.425], [5.016, 5.669, 5.812], [3.93, 6.607, 8.287], [4.526, 9.883, 11.799], [1.241, 7.423, 9.103], [2.844, 5.126, 11.767], [9.648, 1.973, 6.128], [4.716, 5.544, 7.39], [1.416, 1.281, 9.754], [10.43, 6.488, 8.845], [6.643, 5.344, 5.728], [5.637, 10.237, 8.651], [2.336, 6.854, 8.045], [2.965, 3.714, 7.271], [6.07, 1.26, 8.282], [7.038, 3.66, 11.306], [5.303, 8.449, 11.823], [10.417, 3.417, 6.338], [4.815, 8.59, 6.332], [6.812, 5.53, 14.794], [9.85, 0.458, 8.371], [7.594, 10.32, 10.42], [5.515, 6.305, 15.408], [1.75, 2.922, 12.081], [1.873, 7.235, 10.617], [3.967, 4.629, 5.065], [7.546, 1.38, 7.635], [0.984, 8.976, 8.937], [2.294, 2.499, 13.488], [3.644, 0.997, 6.547], [3.87, 9.921, 6.116], [9.304, 4.615, 6.108], [4.328, 3.086, 11.479], [1.226, 3.705, 5.356], [9.07, 5.69, 9.348], [8.673, 3.508, 11.223], [8.76, 9.914, 6.289], [3.258, 1.998, 5.3], [0.524, 10.525, 9.418], [6.396, 8.567, 13.029], [5.907, 2.088, 9.661], [9.061, 7.36, 12.985], [7.018, 5.81, 13.205], [2.073, 2.758, 8.223], [3.092, 3.295, 18.29], [3.301, 9.904, 22.084], [1.619, 4.553, 18.046], [8.612, 8.689, 20.333], [1.549, 8.79, 22.37], [4.92, 2.997, 20.229], [1.539, 8.528, 20.234], [8.181, 5.948, 15.58], [0.94, 4.037, 16.037], [6.049, 1.33, 15.929], [8.136, 8.869, 15.176], [2.797, 5.644, 16.638], [6.666, 2.053, 19.563], [1.942, 10.052, 18.275], [2.788, 0.777, 19.533], [10.3, 0.877, 23.472], [8.548, 4.974, 23.899], [5.047, 4.974, 23.906], [5.136, 8.513, 20.279], [8.551, 2.168, 23.848], [1.551, 10.228, 23.896], [5.459, 8.912, 16.914], [3.046, 3.683, 14.334], [0.114, 10.712, 19.166], [10.298, 9.904, 22.083], [8.548, 10.226, 23.898], [5.049, 7.417, 23.849], [3.3, 6.124, 23.475], [10.296, 2.127, 21.888], [3.301, 0.873, 23.475], [1.546, 7.418, 23.841], [8.55, 3.371, 20.132], [1.545, 2.17, 23.845], [10.53, 7.083, 19.778], [3.43, 7.407, 19.762], [10.206, 5.555, 18.296], [6.799, 0.875, 23.475], [3.302, 4.654, 22.084], [8.547, 3.539, 22.373], [7.729, 9.023, 18.057], [6.795, 4.655, 22.085], [3.301, 2.127, 21.893], [5.05, 10.225, 23.902], [0.144, 2.109, 16.135], [6.794, 7.378, 21.893], [2.864, 8.293, 15.558], [6.797, 9.906, 22.083], [1.854, 6.014, 19.507], [10.299, 7.376, 21.888], [8.548, 8.79, 22.372], [6.798, 6.123, 23.477], [2.546, 10.405, 14.959], [0.976, 10.808, 16.607], [4.359, 7.298, 16.663], [10.152, 8.374, 18.281], [8.734, 7.63, 16.506], [1.552, 4.976, 23.898], [3.3, 7.378, 21.891], [5.052, 2.168, 23.851], [0.092, 7.445, 15.893], [8.55, 7.415, 23.842], [8.39, 4.921, 18.611], [6.856, 7.636, 19.487], [10.3, 4.652, 22.083], [5.049, 8.787, 22.374], [1.551, 3.538, 22.371], [10.3, 6.124, 23.472], [8.445, 6.189, 20.108], [10.171, 2.066, 19.818], [8.366, 0.88, 19.531], [5.048, 3.537, 22.375], [6.798, 2.129, 21.891], [10.196, 10.121, 10.807], [6.078, 1.561, 12.473], [5.693, 0.796, 18.513], [1.681, 6.205, 14.022], [9.062, 9.756, 18.985], [3.217, 2.434, 19.837], [1.523, 3.168, 20.271], [4.868, 6.598, 18.614], [3.421, 10.815, 16.875], [1.229, 1.754, 14.482], [3.278, 1.215, 13.409], [8.738, 2.17, 15.908], [2.988, 8.371, 18.11], [1.24, 9.29, 13.932], [5.199, 10.625, 16.899], [7.381, 6.47, 17.9], [8.613, 10.305, 12.862], [0.112, 2.892, 18.065], [1.331, 7.769, 14.751], [8.089, 8.767, 13.431], [2.17, 4.957, 15.11], [7.089, 2.685, 16.156], [4.611, 10.162, 14.634], [4.899, 0.457, 13.091]]}, "run_times": ["melt and quench of 2 cells with the learned potential PET-MAD, 64 runs (168 atoms): 2,081 to 5,471 s each on 4 vCPUs (AMD EPYC, Intel Xeon).", "r²SCAN relaxation, 127 runs (168 atoms): 105 to 749 s each on 16 vCPUs (AMD EPYC, Intel Xeon).", "HSE06 single point, 4 runs (168 atoms): 431 to 1,491 s each on 16 vCPUs (AMD EPYC, Intel Xeon)."]}